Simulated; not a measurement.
{"formula": "BaB2Se4", "space_group": "I4/m", "property": "electric field gradients and quadrupole couplings", "method": {"name": "r²SCAN", "program": "dft", "known_error": "In our tests on 74 crystals, 83 quadrupole couplings of various elements lay typically 10% from the measured ones, and within 25% four times in five, though small ones can be far off."}, "notes": ["The gradients are for atoms at rest. Vzz is the tensor's principal value of largest size. A coupling is the size of eQVzz/h, for the isotope's tabulated quadrupole moment Q (Stone, IAEA, INDC(NDS)-0833, 2021).", "The remaining notes are on the crystal's structure and ground state.", "The crystal lies 56 meV per atom above another structure of this formula, one built by analogy with a form of BaB₂S₄, in space group Cc.", "The gap in r²SCAN is typically 20 to 30% too narrow, by our tests."], "structure": {"cell": {"a": 7.888, "c": 5.415}, "sites": [["Ba", "2a", 0, 0, 0], ["B", "4d", 0, 0.5, 0.25], ["Se", "8h", 0.1647, 0.3882, 0]], "relaxed_in": "r²SCAN", "starting_structure": "a calculated one from the Alexandria database"}, "values": {"sites": {"Ba": {"Vzz_1e21_V_per_m2": 13.5, "asymmetry": 0.0, "isotope": "137Ba", "quadrupole_coupling_size_MHz": 76.9, "highest_NQR_line_MHz": 38.4}, "B": {"Vzz_1e21_V_per_m2": 0.0}, "Se": {"Vzz_1e21_V_per_m2": -26.0, "asymmetry": 0.54}}}, "ground_state": {"method": "r²SCAN", "program": "dft", "energy_above_hull_meV_per_atom": 56, "magnetic_order": "none"}, "notes_on_the_results": {"notes": ["At B, Vzz is under 0.005 in size, and is counted as zero."]}, "run_times": {"this_property": ["r²SCAN single point with electric field gradients (7 atoms, 256 k-points): 10 s on 4 vCPUs (AMD EPYC)."]}}